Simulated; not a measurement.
{"formula": "Rb3NaCe3Se8", "space_group": "R-3m", "property": "refractive index and optical absorption", "method": {"name": "r²SCAN+rVV10 by independent particles, moved to HSE06's gap, without excitons, local fields, phonons or spin–orbit coupling", "program": "dft", "known_error": "In our tests on 54 crystals with direct gaps over 1.2 eV, it missed the refractive index measured below the gap by 3% on average, while Abbe numbers were about a quarter too high, and absorption near the edge was often only half the measured."}, "notes": ["r²SCAN+rVV10 misplaces the f levels of Ce, so the transitions from or to them are unreliable.", "The onsets share the error of HSE06's gap. In our three tests on gaps that end in an empty f level, HSE06 without spin–orbit coupling lay 0 to 1.1 eV above the measured optical gap.", "Coordinates of k are in the reciprocal axes of the conventional cell.", "The remaining notes are on the crystal's structure and ground state.", "r²SCAN leaves the 4f electron of trivalent Ce at the Fermi level, which can make an insulator a metal. A partly filled 4f shell has several states in r²SCAN, and a calculation can end in one that is up to 0.1 eV per atom above the lowest."], "caution": "Some of these results are doubtful; see the notes after them.", "values": {"refractive_index_at_long_wavelengths": 2.44, "electronic_permittivity": 5.93, "refractive_index_at_589_nm": 3.07, "refractive_index_at_589_nm_by_polarisation": {"across c": 3.27, "along c": 2.62}, "birefringence_at_long_wavelengths": 0.309, "birefringence_at_589_nm": 0.656, "abbe_number": null, "onset_of_direct_absorption_at_1_per_μm_eV": 1.69, "onset_above_band_gap_eV": 0.13, "onset_of_direct_absorption_at_10_per_μm_eV": 2.14, "direct_absorption_at_589_nm_per_μm": 7.3, "efficiency_of_an_ideal_solar_cell_0.5_μm_thick_by_direct_absorption_percent": 26.7}, "structure": {"cell": {"a": 8.516, "c": 23.52}, "sites": [["Rb", "9d", 0.5, 0, 0.5], ["Na", "3a", 0, 0, 0], ["Ce", "9e", 0.5, 0, 0], ["Se", "6c", 0, 0, 0.2664], ["Se", "18h", 0.1563, 0.8437, 0.6018]], "relaxed_in": "r²SCAN+rVV10", "starting_structure": "a calculated one from the Alexandria database"}, "ground_state": {"method": "r²SCAN+rVV10", "program": "dft", "energy_above_hull_meV_per_atom": 73, "magnetic_order": "none"}, "notes_on_the_results": {"notes": ["Every transition is moved up by 0.78 eV, which makes the least direct gap 1.62 eV, as in HSE06. The band gap in HSE06 is 1.55 eV, and without phonons nothing is absorbed between the two.", "The transition across r²SCAN+rVV10's least direct gap, at the zone-boundary point k = (0, 0.5, 1), is forbidden or nearly so: its Kane energy 2|p|²/m is under 0.01 eV. The first transition at that point whose mean Kane energy is 1 eV or more lies 2.50 eV higher.", "Some polarisation reaches 1 per μm at 1.68 eV, and at 1.79 eV all of them do, a spread of 0.10 eV. By axis, it is first reached at 1.68 eV across c and 1.79 eV along c.", "Up to 9 eV, the mean ε₂, smoothed by 0.1 eV, has 6 peaks, of which the lowest in energy and the most prominent are 4.1 at 2.3 eV, 5.3 at 4.3 eV, 5.8 at 7.4 eV and 5.5 at 8.2 eV.", "Light of 589 nm lies above the direct gap, so the index there is the real part of a complex one, which we haven't tested and which can change fast with the wavelength. The mean index doesn't rise from 656 nm to 486, where it is 2.81 and 2.46, so it has no Abbe number.", "Sunlight (AM1.5G) offers 27.1 mA/cm² above the band gap of 1.55 eV, of which a film 500 nm thick on a mirror, with no reflection at its front, absorbs 23.1 by direct transitions. With only the radiative loss of a perfect absorber with that gap, a film's efficiency would be 26.7%.", "Spin–orbit coupling, which is left out, narrows the least direct gap by 0.11 eV, and may move the onsets by as much.", "The remaining notes are on the crystal's structure and ground state.", "At its size, the gap in r²SCAN+rVV10 is typically 20 to 40% too narrow, by our tests, and can be under half the real one.", "Its Ce comes out tetravalent, with no moment, which is doubtful in a compound without N, O, F or Cl: in our tests Ce was trivalent in all 30 such compounds that had a gap and a measured structure, though most of their formulas ask for that. So the real crystal, if it exists, may have moments on Ce, and then a narrower gap or none, whatever the method's usual error."]}, "run_times": {"this_property": ["HSE06 single point with band energies (15 atoms, 50 k-points, bands at 2 k-points): 5.9 min on 16 vCPUs (Intel Xeon).", "r²SCAN+rVV10 single point with independent-particle optics (15 atoms, 4×4×4 k-mesh, 221 bands, k·p interpolation between the k-points): 3.2 min on 4 vCPUs (Intel Xeon).", "r²SCAN+rVV10 single point with independent-particle optics (15 atoms, 4×4×4 k-mesh, 1 k-point for the optics, 61 empty bands): 89 s on 4 vCPUs (Intel Xeon).", "Together these used 1.9 vCPU-hours."]}}